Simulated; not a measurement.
{"formula": "Tl3YU2Se6", "space_group": "C2/m", "property": "Bader charges", "method": {"name": "r²SCAN+rVV10, with Bader's analysis of the density", "program": "our DFT code", "known_error": "In our tests on over 100 crystals, our DFT code's and VASP's mean charges of an element differed by 0.01 e in the median, and by about 0.3 e at most, in perchlorates, where our DFT code's match a calculation with all the electrons."}, "notes": ["A Bader charge is not an oxidation state: in a salt it's usually smaller, and in an alloy it also counts how the atoms share the space.", "Our own script averages the atoms' charges, and gives any maximum of the density on a bond between two like atoms of a non-metal or metalloid to those atoms.", "The values leave out spin–orbit coupling.", "The remaining notes are on the crystal's structure and ground state.", "A partly filled 5f shell has several states in r²SCAN, and a calculation can end in one that is up to 0.1 eV per atom above the lowest, with another gap and another ranking of the magnetic orders.", "The ground state's moments on uranium are the spins alone, without the orbital moments that spin–orbit coupling brings. The real moments on uranium, and their order, may be quite different, or they may vanish.", "r²SCAN puts the filled 5f levels of uranium too high and the empty ones too low, so the real gap may be much wider than r²SCAN's.", "r²SCAN+rVV10 can choose the wrong magnetic order, or give one to a crystal that really has none."], "caution": "The crystal's structure or ground state is in some doubt; see the notes after the results.", "structure": {"cell": {"a": 7.299, "b": 12.633, "c": 8.08, "beta": 107.5}, "sites": [["Tl", "2a", 0, 0, 0], ["Tl", "4g", 0, 0.332, 0], ["Y", "2d", 0, 0.5, 0.5], ["U", "4h", 0, 0.1662, 0.5], ["Se", "4i", 0.2434, 0, 0.711], ["Se", "8j", 0.2331, 0.3364, 0.709]], "relaxed_in": "r²SCAN+rVV10", "starting_structure": "a calculated one from the Alexandria database"}, "values": {"mean_charges_e": {"Tl": 0.56, "Y": 1.92, "U": 1.82, "Se": -1.21}, "mean_basin_volumes_Å3": {"Tl": 31.1, "Y": 15.6, "U": 22.5, "Se": 33.6}}, "ground_state": {"method": "r²SCAN+rVV10", "program": "our DFT code", "energy_above_hull_meV_per_atom": 12, "magnetic_order": "antiferromagnetic"}, "notes_on_the_results": {"notes": ["The remaining notes are on the crystal's structure and ground state.", "The ground state's band edges weren't searched for again with spin–orbit coupling, so its gap with that may be too wide."]}, "run_times": {"this_property": ["Our DFT code, r²SCAN+rVV10 single point with Bader charges, with its SCF unconverged (24 atoms, 72 k-points, spin-polarised): 18 min on 16 vCPUs (Intel Xeon).", "Our DFT code, r²SCAN+rVV10 single point with Bader charges (24 atoms, 72 k-points, spin-polarised): 30 min on 32 vCPUs (Intel Xeon).", "Together these used 21 vCPU-hours."]}}